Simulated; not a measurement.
{"subject": "Diffusion of one Ir adatom on Co(0001) under 3% of biaxial compression", "series": ["Adatoms on Co(0001) under 3% of biaxial compression, in which the adatom changes", "Ir adatoms on Co(0001), under strain, in which the biaxial strain changes"], "substrate": "The cell has Co₆₄ and one adatom, in 9.76 × 9.76 Å at 60°, and is 22.0 Å high. It was cut from the hcp crystal (a = 2.516 Å in RPBE, and r²SCAN+rVV10's c/a of 1.626), with close-packed rows along x, and its lowest 32 atoms are held. In RPBE the slab's moments of over 0.3 μB are all parallel. The clean slab was relaxed in each semilocal method, also from one random shake, which found nothing lower by over 0.02 eV. No other reconstruction was tried, whatever the real face does.", "method": {"RPBE": "Plane-wave PAW in the DFT code, with a cutoff of 420 eV (the middle of a smooth one), 3 × 3 k-points centred on Γ, Gaussian smearing of 0.15 eV extrapolated to zero, and a dipole correction. Spin is collinear, with a free moment. Each site and saddle is converged to 0.03 eV/Å on DFT's own forces, and each saddle's DFT curvature along its path is negative or nearly zero, unless a doubt says otherwise. Forces had an SCF tolerance of 1e-6 eV an atom, which is looser than the default. Each energy had the default, and the program's search for lower electronic states. In a magnetic slab that search keeps the order of the slab's moments.", "r²SCAN+rVV10": "Converged in the same way at its own lattice constant (-2.1%), with a cutoff of 570 eV. Its points began at RPBE's, and it had no search of its own for other sites or paths.", "search": "The learned potential PET-OMat-S v1.0.0, corrected to this case's 12 RPBE points, proposed the structures. From 6 unlike places it found 2 sites and traced 2 paths between sites, and 4 exchanges with one surface atom, of which DFT followed the lowest if it came within about 0.6 eV of the hops. Every energy here is DFT's, but which sites a saddle joins, and the stability of each point in other directions, rest on that corrected potential. An exchange that DFT didn't follow can still end far below the adatom's lowest site.", "left_out": "The energies have no zero-point or thermal part, and no spin–orbit coupling. The cell is neutral, and the surface has no defects but those named."}, "known_errors": ["No measurement on a strained, capped, alloyed or partly covered metal was compared. Against 87 measured barriers on flat faces, mostly of metals, r²SCAN+rVV10's median error is 26% (0.08 eV), more often too high than too low, which misses our mark of 20%. Between cases that share an adatom or a substrate and differ by over 0.1 eV, it has the right order in 169 of 186 pairs, with a mean error of 47% of the mean difference. The measurements have errors too, and those of different laboratories sometimes differ severalfold. On the 67 that all three have, the median errors are 25% in r²SCAN+rVV10, 26% in PBEsol and 19% in RPBE.", "Against 26 measured adsorption energies of metal atoms, nearly all on metals, r²SCAN+rVV10's median error is 26% (0.53 eV; always guessing the measured median gives 15%), and it binds too strongly in 21. That misses our mark of 10%.", "A harder search from other starts, begun on another potential, was made for 24 random cases of this sort. It changed none of 31 barriers by over 0.03 eV, and 2 more had a value in only one of the searches. Rearranged structures are only met by chance, and it met one over 0.1 eV below the usual search's lowest in 1 of those cases. In one its lowest site was 1.6 eV (20%) higher.", "In 15 random cases on flat metals, two more layers with a finer k-mesh and more vacuum changed barriers by a mean of 0.01 eV (2% of their mean size) and at most 0.03 eV, and adsorption energies by a mean of 0.04 eV (1% or less of their mean size) and at most 0.14 eV. In 1 case the larger cell gave no barrier. In one more the two cells' lowest sites were unlike structures, 2.8 eV apart.", "In 11 random cases on flat metals, a wider cell changed barriers by a mean of 0.01 eV (3% of their mean size) and at most 0.07 eV, and adsorption energies by a mean of 0.04 eV (1% of their mean size) and at most 0.11 eV. In one more the two cells' lowest sites were unlike structures, 1.1 eV apart."], "meanings": "An adsorption energy is from the clean slab and the free atom, and is negative where the atom binds. A barrier for hopping is the highest saddle on the lowest route that was found from the adatom's lowest site to a copy of it, less that site's energy. A structure counts as rearranged, and not as a site, if an atom of the slab has left its place, or if the adatom lies over 2 Å below where it would touch the slab from above (by covalent radii).", "energies_eV": {"barrier for hopping, in the easiest direction": {"RPBE": 0.124, "r²SCAN+rVV10": 0.016}, "adsorption energy": {"RPBE": -4.836, "r²SCAN+rVV10": -5.702}}, "rates_per_second": {"about": "At 25, 100, 250 and 400 °C, for crossing one copy of that saddle from the site that its barrier counts from, by transition-state theory with no tunnelling or recrossing. Every method takes RPBE's prefactors, which treat the adatom alone, on a held slab, as a quantum harmonic oscillator. The prefactors haven't been checked against measurements, and an error of 0.1 eV in a barrier changes a rate 49-fold at 25 °C and 5.6-fold at 400 °C.", "hopping, in the easiest direction": {"prefactor": "1.8e12, 1.8e12, 1.8e12, 1.8e12 (from vibrations of 2.1, 2.1 and 4.8 THz at the site, and 2.5 and 4.8 THz across the saddle)", "RPBE": "1.5e10, 3.9e10, 1.2e11, 2.2e11", "r²SCAN+rVV10": "9.9e11, 1.1e12, 1.3e12, 1.4e12"}}, "routes_in_RPBE": {"barrier for hopping, in the easiest direction": "Routes of this height span the whole plane. On the corrected potential one of them has 2 moves, of 1.4 and 1.4 Å, and advances by (-1.2, -2.1) Å."}, "sites_and_saddles_in_RPBE": {"lowest site": {"place": "an hcp hollow (above an atom of the second layer)", "nearest_neighbours_A": "3 Co at 2.35", "height_over_the_clean_slab's_outermost_atom_A": 1.89, "most_displaced_atom_of_the_slab": "Co, by 0.10 Å", "adatom's_Bader_charge_e": -0.41, "adatom's_Hirshfeld_moment_muB_along_the_top_layer's": 1.43, "change_in_the_work_function_eV": -0.38, "atoms_around_the_adatom_A": "Ir 0.00 0.00 0.00; Co 0.00 1.48 -1.83; Co 1.28 -0.74 -1.83; Co -1.28 -0.74 -1.83; Co 2.44 1.41 -1.87; Co 0.00 -2.82 -1.87; Co -2.44 1.41 -1.87; Co 0.00 0.00 -3.86; Co 3.67 -0.71 -1.91; Co 2.45 -2.83 -1.91; Co 1.22 3.54 -1.91; Co -1.22 3.54 -1.91; Co -2.45 -2.83 -1.91; Co -3.67 -0.71 -1.91"}, "saddle of the hop": {"energy_over_the_lowest_site_eV": 0.124, "place": "0.3 Å from a bridge", "nearest_neighbours_A": "2 Co at 2.32, 1 Co at 2.50", "height_over_the_clean_slab's_outermost_atom_A": 1.88, "most_displaced_atom_of_the_slab": "Co, by 0.19 Å", "adatom's_Bader_charge_e": -0.43, "adatom's_Hirshfeld_moment_muB_along_the_top_layer's": 1.44, "change_in_the_work_function_eV": -0.38, "adatom's_rough_share_of_the_motion_along_the_path": 0.8, "atoms_around_the_adatom_A": "Ir 0.00 0.00 0.00; Co 0.42 -1.28 -1.90; Co -0.89 1.00 -1.89; Co 1.59 0.92 -1.69; Co -2.03 -1.17 -1.75; Co 2.84 -1.19 -1.87; Co 0.39 3.06 -1.87; Co -0.84 -3.32 -1.89; Co -3.30 0.93 -1.89; Co -0.84 -0.48 -3.87; Co 1.61 -3.32 -1.90; Co -2.07 3.06 -1.90"}, "other site 1": {"energy_over_the_lowest_site_eV": 0.095, "place": "an fcc hollow (above no atom of the second layer)", "nearest_neighbours_A": "3 Co at 2.36", "height_over_the_clean_slab's_outermost_atom_A": 1.91, "most_displaced_atom_of_the_slab": "Co, by 0.09 Å", "adatom's_Bader_charge_e": -0.41, "adatom's_Hirshfeld_moment_muB_along_the_top_layer's": 1.46, "change_in_the_work_function_eV": -0.4, "atoms_around_the_adatom_A": "Ir 0.00 0.00 0.00; Co -1.27 0.73 -1.84; Co 1.27 0.73 -1.84; Co 0.00 -1.47 -1.84; Co 0.00 2.82 -1.89; Co -2.45 -1.41 -1.89; Co 2.45 -1.41 -1.89; Co 0.00 1.40 -3.90; Co 1.22 -0.70 -3.90; Co -1.22 -0.70 -3.90"}}, "clean_surface": {"work_function_eV": {"RPBE": 4.9, "r²SCAN+rVV10": 5.22}, "top_layer's_d_band_centre_from_the_Fermi_level_eV": {"RPBE": {"Co": -1.43}}, "largest_Hirshfeld_moment_of_an_atom_muB": {"RPBE": 1.69, "r²SCAN+rVV10": 1.81}}, "free_atom": {"moment_muB": {"RPBE": 3.0, "r²SCAN+rVV10": 3.0}}, "run_times": ["r²SCAN+rVV10 relaxation of a bulk metal in the DFT code (2 atoms): 14 s on 8 vCPUs (AMD EPYC).", "r²SCAN+rVV10 relaxation of a clean slab (64 atoms): 282 s on 16 vCPUs (AMD EPYC).", "RPBE relaxation of a bulk metal in the DFT code (2 atoms): 13 s on 8 vCPUs (AMD EPYC).", "RPBE relaxation of a clean slab, 2 runs (64 atoms): 45 to 402 s each on 16 vCPUs (Intel Xeon, Intel Xeon 6975P-C).", "search for sites and paths on the learned potential PET-OMat-S v1.0.0 (65 atoms): 147 s on 8 vCPUs (AMD EPYC).", "RPBE single points that steer the search in the DFT code, 3 runs (65 atoms): 67 to 117 s each on 16 vCPUs (AMD EPYC, Intel Xeon).", "search for sites and paths on the learned potential PET-OMat-S v1.0.0, corrected to the DFT points so far, 2 runs (65 atoms): 118 to 225 s each on 8 vCPUs (AMD EPYC).", "RPBE points that settle a minimum, and its search for lower states, in the DFT code, 2 runs (65 atoms): 163 to 221 s each on 16 vCPUs (AMD EPYC).", "RPBE points that settle a saddle, and its search for lower states, in the DFT code (65 atoms): 239 s on 16 vCPUs (AMD EPYC).", "RPBE single point of a clean slab, with the search for lower states, in the DFT code (64 atoms): 152 s on 16 vCPUs (AMD EPYC).", "RPBE states of a free atom in the DFT code (1 atoms): 49 s on 8 vCPUs (AMD EPYC).", "RPBE single points for the adatom's vibrations in the DFT code, 2 runs (65 atoms): 470 to 561 s each on 16 vCPUs (AMD EPYC 9755).", "r²SCAN+rVV10 single point of a clean slab, with the search for lower states, in the DFT code (64 atoms): 618 s on 16 vCPUs (Intel Xeon).", "r²SCAN+rVV10 states of a free atom in the DFT code (1 atoms): 242 s on 8 vCPUs (AMD EPYC).", "r²SCAN+rVV10 points that settle a minimum, and its search for lower states, in the DFT code, 2 runs (65 atoms): 418 to 667 s each on 16 vCPUs (AMD EPYC, Intel Xeon).", "r²SCAN+rVV10 points that settle a saddle, and its search for lower states, in the DFT code (65 atoms): 1,395 s on 16 vCPUs (AMD EPYC 9755)."]}